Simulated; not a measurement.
{"formula": "BaPtCl4", "space_group": "I-4m2", "property": "Bader charges", "method": {"name": "r²SCAN+rVV10, with Bader's analysis of the density", "program": "our DFT code", "known_error": "In our tests on over 100 crystals, our DFT code's and VASP's mean charges of an element differed by 0.01 e in the median, and by about 0.3 e at most, in perchlorates, where our DFT code's match a calculation with all the electrons."}, "notes": ["A Bader charge is not an oxidation state: in a salt it's usually smaller, and in an alloy it also counts how the atoms share the space.", "Our own script averages the atoms' charges, and gives any maximum of the density on a bond between two like atoms of a non-metal or metalloid to those atoms.", "The values leave out spin–orbit coupling.", "The remaining notes are on the crystal's structure and ground state.", "In our tests on compounds of Rh, Ir, Pd, Pt or Au with oxygen or a halogen, the gap in r²SCAN+rVV10 was typically 30 to 50% narrower than HSE06's, which may itself be too wide.", "With spin–orbit coupling a gap in r²SCAN+rVV10 is usually too narrow, so it needn't be nearer the real one than the gap without."], "structure": {"cell": {"a": 6.97, "c": 7.698}, "sites": [["Ba", "2a", 0, 0, 0], ["Pt", "2c", 0, 0.5, 0.25], ["Cl", "8h", 0.2344, 0.7344, 0.25]], "relaxed_in": "r²SCAN+rVV10", "starting_structure": "a calculated one from the Alexandria database"}, "values": {"mean_charges_e": {"Ba": 1.62, "Pt": 0.57, "Cl": -0.55}, "mean_basin_volumes_Å3": {"Ba": 25.9, "Pt": 26.5, "Cl": 30.8}}, "ground_state": {"method": "r²SCAN+rVV10", "program": "our DFT code", "energy_above_hull_meV_per_atom": 77, "magnetic_order": "none"}, "notes_on_the_results": {"notes": ["The basins leave out 6% of the cell, where the density is under 0.001 electrons per bohr³.", "The remaining notes are on the crystal's structure and ground state.", "Another structure of this formula, one built by analogy in space group Pbcn, lies 41 meV per atom below the crystal."]}, "run_times": {"this_property": ["Our DFT code, r²SCAN+rVV10 single point with Bader charges (6 atoms, 192 k-points): 28 s on 4 vCPUs (Intel Xeon)."]}}